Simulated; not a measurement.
{"formula": "GaAlO3", "space_group": "C2/m", "property": "Seebeck coefficient against doping and temperature", "of": {"carriers": "electrons"}, "method": {"name": "Boltzmann equation at a constant relaxation time, on r²SCAN's bands with spin–orbit coupling", "program": "The DFT code and BoltzTraP2 26.3.1"}, "notes": ["BoltzTraP2 interpolated the bands from 312 k-points that symmetry leaves distinct, and misses further points near the edges by about 1 meV.", "Each mass is that of one parabolic band with as many electrons and the same conductivity or Seebeck coefficient.", "The values without an axis are for grains of all orientations side by side. In so low a symmetry the axes are the conductivity's principal ones, which are found anew at each doping and temperature.", "While one sign of carrier conducts, the coefficient depends on how the relaxation time changes with energy, and not on its length. The second set of values has scattering in proportion to the density of states, which in doped crystals missed measurements by more, nearly always falling short, and sometimes had the wrong sign.", "The highest power factor is sought among the dopings of 10¹⁷ to 10²¹ per cm³ that give the coefficient the carriers' own sign, and leave the Fermi level within 0.5 eV of the gap.", "Doping only moves the Fermi level in the static crystal's bands, which is crude at 10²¹ per cm³. Phonon drag and polarons are left out, and whether the crystal can be so doped or so heated isn't calculated.", "The remaining notes are on the crystal's structure and ground state.", "The gap in r²SCAN is typically 20 to 30% too narrow, by our tests."], "caution": "Some of these results are doubtful; see the notes after them.", "values": {"net_doping_per_cm3": [1e+18, 1e+19, 1e+20, 1e+21], "seebeck_coefficient_microvolt_per_K": {"300 K": [-358, -173, -50, null], "600 K": [-449, -255, -95, null], "900 K": [-503, -307, -132, null]}, "seebeck_coefficient_with_scattering_by_density_of_states_microvolt_per_K": {"300 K": [-309, -132, -29, null], "600 K": [-399, -208, -60, null], "900 K": [-451, -256, -89, null]}, "seebeck_coefficient_by_axis_microvolt_per_K": {"best conducting": {"300 K": [-359, -173, -50, null], "600 K": [-449, -255, -95, null], "900 K": [-503, -307, -132, null]}, "second": {"300 K": [-358, -172, -49, null], "600 K": [-448, -255, -94, null], "900 K": [-502, -306, -132, null]}, "third": {"300 K": [-358, -173, -50, null], "600 K": [-449, -255, -95, null], "900 K": [-503, -307, -131, null]}}, "conductivity_over_relaxation_time_1e18_per_ohm_m_s": {"300 K": [0.079, 0.78, 7.3, null], "600 K": [0.076, 0.76, 7.1, null], "900 K": [0.074, 0.73, 7.0, null]}, "conductivity_over_relaxation_time_by_axis_1e18_per_ohm_m_s": {"best conducting": {"300 K": [0.087, 0.86, 8.0, null], "600 K": [0.084, 0.84, 7.9, null], "900 K": [0.081, 0.81, 7.7, null]}, "second": {"300 K": [0.076, 0.75, 6.9, null], "600 K": [0.073, 0.72, 6.8, null], "900 K": [0.07, 0.7, 6.6, null]}, "third": {"300 K": [0.075, 0.74, 6.9, null], "600 K": [0.072, 0.72, 6.8, null], "900 K": [0.07, 0.7, 6.6, null]}}, "fermi_level_above_the_conduction_band_bottom_eV": {"300 K": [-0.04, 0.03, 0.21, null], "600 K": [-0.14, -0.01, 0.2, null], "900 K": [-0.26, -0.07, 0.18, null]}, "conductivity_mass_in_electron_masses": {"300 K": [0.36, 0.36, 0.39, null], "600 K": [0.37, 0.37, 0.39, null], "900 K": [0.38, 0.38, 0.4, null]}, "seebeck_mass_in_electron_masses": {"300 K": [0.35, 0.35, 0.36, null], "600 K": [0.35, 0.35, 0.36, null], "900 K": [0.36, 0.36, 0.37, null]}, "highest_power_factor_over_relaxation_time_1e10_W_per_m_K2_s": {"300 K": 2.4, "600 K": 6.7, "900 K": 12}, "doping_at_that_power_factor_per_cm3": {"300 K": 2e+19, "600 K": 5e+19, "900 K": 1e+20}, "seebeck_coefficient_at_that_power_factor_microvolt_per_K": {"300 K": -130, "600 K": -135, "900 K": -134}, "gap_of_these_bands_eV": 3.99}, "structure": {"cell": {"a": 12.003, "b": 2.954, "c": 5.724, "beta": 104.26}, "sites": [["Ga", "4i", 0.0915, 0, 0.2969], ["Al", "4i", 0.3399, 0, 0.1816], ["O", "4i", 0.1651, 0, 0.6174], ["O", "4i", 0.1751, 0, 0.0611], ["O", "4i", 0.4988, 0, 0.2409]], "relaxed_in": "r²SCAN", "starting_structure": "an ordered model of a disordered alloy, made by putting other elements into a structure from the Materials Project or the Crystallography Open Database and relaxing it with the learned potential PET-OMat"}, "ground_state": {"method": "r²SCAN", "program": "dft", "energy_above_hull_meV_per_atom": 2, "magnetic_order": "none"}, "notes_on_the_results": {"notes": ["The bands have a gap of 3.99 eV, against a gap of 3.99 eV without spin–orbit coupling.", "Within 0.3 eV of their bottom, the conduction bands have minima at Γ (one valley).", "A null Seebeck coefficient at one doping is where the Fermi level would lie over 0.5 eV beyond the gap, which wasn't calculated."], "on_the_method": {"known_error": "In our only tests with gaps over 1 eV in r²SCAN, on three oxides and TiCoSb, whose gaps reach 2.2 eV, it fell short of all 14 measured coefficients, typically by a third."}}, "run_times": {"this_property": ["r²SCAN+SOC single point with band energies, 3 runs (10 atoms, 96 k-points): from 7 s (bands at 42 k-points) to 16 s (bands at 182 k-points) on 16 vCPUs (AMD EPYC), summing to 31 s.", "BoltzTraP2, band interpolation and Boltzmann transport (10 atoms, 5 bands, 312 irreducible k-points): 8 s on 4 vCPUs (AMD EPYC).", "BoltzTraP2, band interpolation and search for valleys (10 atoms, 5 bands, 312 irreducible k-points): 5 s on 4 vCPUs (AMD EPYC).", "Together these used 9.1 vCPU-minutes."]}}